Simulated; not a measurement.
{"formula": "YScCF2", "space_group": "P3m1", "property": "second-order optical susceptibility", "method": {"name": "r²SCAN perturbation theory to third order, for the electrons at low frequency with the ions held", "program": "The DFT code, with our own scripts for the figures over directions", "known_error": "In our tests on CdTe, ZnGeP₂, GaAs and ZnO, whose gaps in r²SCAN are under 1.5 eV, the largest entries were 1.2, 1.2, 1.35 and 3.2 times those measured with infrared light (ZnO's by Zu et al., arXiv:2304.14532), and a smaller entry was far rougher."}, "notes": ["The response has local fields but no excitons, and keeps r²SCAN's own gap, which is about 1.5 eV on its k-mesh, though a mesh can miss the band edges.", "d is half of χ⁽²⁾, in Voigt's notation with x along a and z along c. Symmetry, and Kleinman's at low frequency, gives the entries that aren't listed, and all change sign in the inverted crystal.", "A powder's d is Kurtz and Perry's root mean square over orientations, which ignores phase matching. The largest d is a size, without its sign.", "Miller's ratio is the powder's d over the cube of the mean linear susceptibility.", "A direction in square brackets is a lattice vector's.", "The remaining notes are on the crystal's structure and ground state.", "The gap in r²SCAN is typically 20 to 30% too narrow, by our tests."], "values": {"powder_d_pm_per_V": 12.7, "largest_d_with_pump_and_harmonic_polarised_alike_pm_per_V": 18.1, "light_polarised_for_that_d": "along [1 −1 0]", "d_pm_per_V": {"d22": 18.1, "d33": 5.75, "d31": -0.26}, "refractive_indices_for_light_polarised": {"across c": 2.756, "along c": 2.021}, "miller_ratio_pm_per_V": 0.08}, "structure": {"cell": {"a": 3.522, "c": 6.194}, "sites": [["Y", "1a", 0, 0, 0], ["Sc", "1b", "1/3", "2/3", 0.4204], ["C", "1c", "2/3", "1/3", 0.2208], ["F", "1a", 0, 0, 0.5801], ["F", "1b", "1/3", "2/3", 0.8148]], "relaxed_in": "r²SCAN", "starting_structure": "a calculated one from the Open Quantum Materials Database"}, "ground_state": {"method": "r²SCAN", "program": "dft", "energy_above_hull_meV_per_atom": 61, "magnetic_order": "none"}, "run_times": {"this_property": ["r²SCAN DFPT Raman tensors and χ⁽²⁾ with their ground state (5 atoms, 196 k-points, 726-point k-mesh for the density and further k-points of its own for the field's response): 32 s on 16 vCPUs (AMD EPYC)."]}}